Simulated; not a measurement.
{"formula": "In5Te6", "space_group": "C2/m", "property": "Bader charges", "method": {"name": "r²SCAN+rVV10, with Bader's analysis of the density", "program": "our DFT code", "known_error": "In our tests on over 100 crystals, our DFT code's and VASP's mean charges of an element differed by 0.01 e in the median, and by about 0.3 e at most, in perchlorates, where our DFT code's match a calculation with all the electrons."}, "notes": ["Sites are numbered by element in the order of the structure's list, and are given only where an element's atoms differ by 0.05 e or more.", "A Bader charge is not an oxidation state: in a salt it's usually smaller, and in an alloy it also counts how the atoms share the space.", "Our own script averages the atoms' charges, and gives any maximum of the density on a bond between two like atoms of a non-metal or metalloid to those atoms.", "Electrons between the atoms, as in an electride, count as an atom's unless the density has a maximum there.", "The values leave out spin–orbit coupling."], "values": {"mean_charges_e": {"In": 0.76, "Te": -0.64}, "charges_of_unlike_sites_e": {"In1": 0.79, "In2": 0.78, "In3": 0.73}, "mean_basin_volumes_Å3": {"In": 21.3, "Te": 38.0}}, "structure": {"cell": {"a": 7.425, "b": 12.85, "c": 7.451, "beta": 109.83}, "sites": [["In", "2a", 0, 0, 0], ["In", "4g", 0, 0.3232, 0], ["In", "4h", 0, 0.1628, 0.5], ["Te", "4i", 0.2534, 0, 0.7567], ["Te", "8j", 0.2461, 0.3357, 0.746]], "relaxed_in": "r²SCAN+rVV10", "starting_structure": "a calculated one from the Alexandria database"}, "ground_state": {"method": "r²SCAN+rVV10", "program": "our DFT code", "energy_above_hull_meV_per_atom": 26, "magnetic_order": "none"}, "run_times": {"this_property": ["Our DFT code, r²SCAN+rVV10 single point with Bader charges (11 atoms, 256 k-points): 19 s on 16 vCPUs (AMD EPYC)."]}}